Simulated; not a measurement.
{"material": "amorphous Zn₆₁Ga₂₆W₁₃ oxide", "nominal_atomic_percent": {"Ga": 10.88, "O": 58.16, "W": 5.44, "Zn": 25.52}, "how_its_cells_were_made": "The learned potential PET-MAD-S 1.6 cooled 6 melts of about 101 atoms (starting temperature 2800 to 3300 K) at 61 to 72 K/ps, with its pressure corrected to DFT's, to 45% of their starting temperature, and then to 300 K in a few ps. VASP, in r²SCAN+rVV10 without spin, then relaxed each glass's atoms and volume at 0 K. Springs kept the hot anions from pairing. So fast a quench leaves more disorder than a real glass has, and the composition may really crystallise or unmix.", "cell": "Number 5 of 6. One cell's values scatter about the glass's.", "atoms_in_the_cell": {"Ga": 10, "O": 58, "W": 6, "Zn": 25}, "structure": {"method": "A learned potential's quench, last relaxed in r²SCAN+rVV10 by our DFT code.", "cubic_cell_side_angstrom": 10.883, "positions_angstrom": {"Ga": [[7.2, 7.81, 9.3], [3.13, 3.16, 7.12], [5.83, 1.49, 7.95], [10.2, 5.3, 3.3], [0.39, 1.35, 10.29], [5.42, 1.73, 4.79], [2.85, 0.37, 8.46], [2.8, 1.0, 5.29], [4.24, 6.58, 3.23], [2.09, 5.09, 5.29]], "O": [[8.96, 7.88, 1.47], [2.29, 9.47, 8.54], [6.64, 6.99, 10.83], [0.69, 4.24, 3.85], [9.97, 1.35, 5.51], [4.81, 9.5, 10.48], [0.5, 9.7, 3.34], [1.57, 9.7, 1.01], [3.42, 8.23, 3.47], [1.42, 1.08, 4.06], [3.77, 2.62, 5.39], [4.72, 2.92, 8.21], [3.1, 0.71, 2.05], [4.64, 5.8, 9.56], [2.29, 3.82, 8.73], [7.8, 9.47, 9.86], [6.53, 5.16, 6.74], [7.0, 0.65, 3.95], [0.14, 6.97, 2.97], [10.77, 7.97, 10.29], [8.73, 6.87, 8.99], [1.56, 6.93, 5.55], [2.25, 1.31, 7.04], [1.5, 3.59, 0.85], [0.14, 5.52, 9.93], [6.28, 8.16, 7.77], [6.15, 1.0, 0.96], [5.89, 3.28, 3.97], [6.75, 4.34, 10.11], [9.07, 9.42, 4.65], [4.64, 0.08, 8.16], [5.46, 6.38, 4.54], [2.22, 1.16, 10.0], [6.31, 8.95, 5.21], [8.26, 2.35, 2.21], [8.45, 7.29, 6.25], [7.2, 1.2, 9.1], [6.65, 5.05, 1.75], [6.52, 1.75, 6.29], [4.34, 3.75, 0.58], [1.3, 3.69, 6.29], [8.29, 10.32, 7.04], [0.29, 1.19, 1.34], [1.65, 6.77, 8.27], [4.34, 0.19, 4.73], [8.75, 10.53, 1.73], [10.39, 10.7, 9.82], [3.67, 8.01, 6.98], [8.75, 4.86, 4.31], [5.81, 9.6, 2.24], [10.44, 2.78, 9.58], [9.69, 5.13, 1.49], [10.13, 5.32, 7.38], [3.59, 5.04, 6.53], [10.84, 8.23, 7.58], [1.47, 9.64, 5.9], [3.06, 5.2, 3.68], [4.49, 6.51, 1.4]], "W": [[1.41, 0.12, 2.22], [5.47, 5.09, 0.25], [7.9, 8.92, 5.95], [7.46, 0.77, 2.2], [10.48, 6.64, 8.63], [1.84, 8.18, 6.93]], "Zn": [[8.75, 0.1, 8.83], [10.59, 3.98, 0.23], [5.93, 4.44, 8.35], [9.32, 9.28, 0.14], [9.67, 8.68, 2.99], [7.44, 3.95, 3.15], [5.19, 4.55, 5.24], [0.27, 2.7, 4.92], [3.11, 5.59, 8.49], [0.41, 3.75, 8.11], [2.82, 3.07, 10.43], [8.35, 5.33, 6.14], [6.31, 10.73, 10.15], [4.88, 9.43, 3.92], [2.15, 4.21, 2.4], [1.59, 7.96, 3.72], [8.03, 6.26, 1.17], [10.86, 10.62, 5.09], [5.45, 6.97, 6.38], [4.49, 10.65, 1.22], [5.46, 8.18, 0.98], [10.72, 6.87, 0.97], [4.61, 9.02, 8.51], [1.11, 9.36, 10.0], [8.19, 1.21, 5.73]]}}, "density": {"method": "The volume that VASP's r²SCAN+rVV10 gave after the learned potential's quench.", "known_error": "It was 4% from the measured density (root mean square) in 45 oxide glasses and dense films.", "g_per_cm3": 5.62}, "thermal_conductivity": {"method": "Calculated by the harmonic theory of Allen and Feldman, in r²SCAN+rVV10 without spin, by our plane-wave PAW DFT code. That relaxed the cell's atoms again at its volume, to 0.003 eV/Å, and found its force constants by perturbation theory, at 500 eV and Γ. They were interpolated to 4×4×4 wavevectors, with the long-ranged forces of the Born charges. A mode's diffusivity sums its couplings to the others by the heat flux, and we gave that sum's delta function a Gaussian's standard deviation of 0.98 meV, which is four spacings of the lower half of the modes. The modes have Bose–Einstein statistics, and the structure is frozen at every temperature. Anharmonicity, the long free paths of sound waves, any electrons' heat and a film's interfaces are left out.", "known_error": "It usually reads low, and it failed its check on films. For about 55 bulk oxide glasses at room temperature, it gave a median 0.8 of the measured value, and 0.65 to 1.1 for eight in ten. About a quarter of those were measured as diffusivities, which we multiplied by our own heat capacities. For 19 oxide and nitride films the median was 0.8 too, but that range was 0.5 to 1.6, and it predicted the changes between one laboratory's films no better than assuming none. In–Zn and In–Ga–Zn oxides read 0.45 to 0.75, and no oxide of Hf or Zr could be checked. Other temperatures are nearly unchecked, and the cold values can be much lower still, as Si₃N₄'s was at 100 K.", "at_300_k_w_per_m_k": 0.647, "along_x_y_and_z_at_300_k_w_per_m_k": [0.636, 0.628, 0.675], "by_temperature_w_per_m_k": {"100 K": 0.386, "150 K": 0.495, "200 K": 0.565, "250 K": 0.613, "300 K": 0.647, "400 K": 0.688, "500 K": 0.711, "600 K": 0.726}}, "dielectric_response": {"method": "Perturbation theory in r²SCAN+rVV10 by our DFT code, on a shifted 2×2×2 mesh, with the ions' part from the harmonic modes at Γ. One soft mode can dominate that part in a cell.", "known_error": "These weren't themselves checked against measurements. In 356 oxide cells both constants were a median 2% above those of a method in VASP, whose static constant erred by about 25% against measured oxides. That one was 1.6 to 1.8 times too high for five of nine films with much La or Zr, and only 0.4 to 0.6 of the four highest measured constants, those of Nb₂O₅, SrTa₂O₆, LaLuO₃ and a bismuth borate.", "electronic_dielectric_constant": 3.77, "static_dielectric_constant": 15.9, "mean_born_charges_e": {"Ga": 2.89, "O": -1.97, "W": 5.36, "Zn": 2.14}}, "run_times": ["r²SCAN+rVV10 relaxation, perturbation theory with a field and Allen–Feldman sums in our DFT code (99 atoms): 714 s on 16 vCPUs (AMD EPYC)."]}